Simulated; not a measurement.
{"formula": "LaCuS2", "space_group": "P2_1/c", "property": "surface energy and band edges", "of": {"face": "(1 1 -1)", "termination": "S, with Cu at 0.27 Å beneath it as cut"}, "method": {"name": "r²SCAN on a slab, with HSE06 for the band edges that are marked so", "program": "dft", "known_error": "In our tests on ten faces, ionisation energies were on average 0.4 eV off in HSE06 and 0.8 in r²SCAN, and up to 1.1 and 1.7 too low (MgO), and seven faces' affinities 0.3 and 0.4 eV off on average, and up to 0.9 and 1.2; the surface energy is untested."}, "notes": ["The slab is bare and stoichiometric. A learned potential (PET-OMat) chose its cut and starting positions, from which r²SCAN relaxed it, with its middle held. A reconstruction may have been missed.", "The remaining notes are on the crystal's structure and ground state.", "A real form can lie above another if it is made at high pressure or temperature. DFT can also misrank two forms, as r²SCAN puts rutile above anatase, and hcp Co above bcc.", "r²SCAN puts Cu's and Ag's filled d levels too high, so such a compound's gap is typically 0.6 to 1.1 eV too narrow, and can close."], "caution": "Some of these results are doubtful; see the notes after them.", "structure": {"cell": {"a": 6.618, "b": 7.311, "c": 6.929, "beta": 98.05}, "sites": [["La", "4e", 0.1898, 0.0534, 0.301], ["Cu", "4e", 0.4258, 0.6608, 0.4496], ["S", "4e", 0.092, 0.7261, 0.4984], ["S", "4e", 0.4156, 0.1173, 0.725]], "relaxed_in": "r²SCAN", "starting_structure": "a measured one from the Crystallography Open Database", "slab": {"atoms": 80, "thickness_A": 20.9, "surface_cell": {"a": 8.89, "b": 9.86, "gamma": 115.2}}}, "values": {"surface_energy_J_per_m2": 0.47, "ionisation_energy_eV": 4.96, "electron_affinity_eV": 3.42, "ionisation_energy_hse06_eV": 5.47, "electron_affinity_hse06_eV": 3.27, "gap_at_face_eV": 1.53, "tensile_surface_stress_averaged_over_directions_N_per_m": -0.4, "outer_atoms_move_out_from_slab_middle_A": {"S": -0.13}}, "ground_state": {"method": "r²SCAN", "program": "dft", "energy_above_hull_meV_per_atom": 12, "magnetic_order": "none"}, "notes_on_the_results": {"notes": ["Relaxing forms new Cu–S bonds of 2.23 Å in place of severed ones.", "It moves Cu atoms by up to 2.0 Å, so the values are of a face that has rearranged, and may no longer end as it was cut.", "The cut breaks 7.6 Cu–S (2.33 to 2.56 Å) and 7.6 La–S (2.87 to 2.96 Å) bonds per nm², besides 5.0 La–Cu (3.37 to 3.45 Å) and 2.5 Cu–Cu (2.61 Å) contacts, for the two new faces together.", "The remaining notes are on the crystal's structure and ground state.", "The crystal lies 12 meV per atom above another structure of this formula, one from our own calculations in space group Pnma."]}, "run_times": {"this_property": ["The learned potential PET-OMat, first guess at the structure, which DFT may not use (16 atoms): 11 s on 4 vCPUs (AMD EPYC).", "The learned potential PET-OMat, screening and relaxations of candidate slabs, 3 runs (at most 128 atoms): from 74 s (1 face) to 6.2 min (14 faces) on 16 vCPUs, summing to 9.3 min.", "r²SCAN relaxation in a fixed cell, 6 runs (cell with vacuum): from 29 s (48 atoms, 9 k-points, 5 steps) to 74 s (80 atoms, 4 k-points, 6 steps) on 16 vCPUs (AMD EPYC), summing to 4.4 min.", "r²SCAN single point, 8 runs (cell with vacuum): from 20 s (48 atoms, 4 k-points) to 44 s (80 atoms, 9 k-points) on 16 vCPUs (AMD EPYC), summing to 3.9 min.", "r²SCAN single point, 4 runs: from 15 s (16 atoms, 54 k-points) to 30 s (32 atoms, 4 k-points, cell with vacuum) on 4 vCPUs (AMD EPYC), summing to 87 s.", "r²SCAN single point with band energies, 3 runs (cell with vacuum): from 61 s (48 atoms, 12 k-points, bands at 20 k-points) to 2.1 min (80 atoms, 9 k-points, bands at 17 k-points) on 16 vCPUs (AMD EPYC), summing to 4.6 min.", "r²SCAN single point with band energies, 2 runs (16 atoms, bands at 1 k-point): 12 s (24 k-points) and 14 s (36 k-points) on 4 vCPUs (AMD EPYC).", "HSE06 single point (16 atoms, 36 k-points): 26 s on 16 vCPUs (AMD EPYC).", "HSE06 single point, 3 runs (4 k-points, cell with vacuum): from 18 min (32 atoms) to 2.7 h (48 atoms) on 16 vCPUs (AMD EPYC), summing to 5.3 h.", "Together these used 90 vCPU-hours.", "These runs were for 3 cuts of its faces together."]}}